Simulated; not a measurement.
{"formula": "ZrTaNbIr", "space_group": "F-43m", "property": "orbital make-up of the electronic states", "method": {"name": "r²SCAN, with Löwdin's projections of the states", "program": "our DFT code", "known_error": "In our tests on 61 crystals, our DFT code and VASP agreed within 0.05 eV on a centre and 1 point on a share nine times in ten, but another choice of orbitals often changes a share by 10 to 60% of itself, and typically moves a centre by 0.1 eV, or by 0.3 for an early metal's d and 0.7 for a metal's p."}, "notes": ["Our DFT code projects the states on free atoms' orbitals, made orthogonal by Löwdin's method, and our own script averages over energy, so counts and shares are approximate.", "A shell's centre is the mean energy of the middle 80% of its filled states, over all its element's atoms, and its marks are the means around their 10% and 90% points. Its count includes its share of the bonds, so a formally empty shell has one too.", "Energies are from the Fermi level, and states are counted down to −12 eV, or −17 for Zr 4d, Ta 5d and Nb 4d. A shell may have gaps between its marks, so its centre is a mean and needn't be a level. Weight in a distant band can pull a mark far out, and the centre too.", "Densities of states are of both spins, and are converged to about 5%, except beside narrow peaks and in dips. Those at the Fermi level are averaged over about 0.1 eV, so beside a steep edge they take in its tail.", "The rest of the states lies in shells that aren't named, such as most elements' outer s, or in no orbital, as between the atoms. Most metals' empty p shells aren't projected on, so their neighbours' counts and shares take in part of that weight.", "These states are calculated without spin–orbit coupling, which would split Ir 5d and Ta 5d."], "structure": {"cell": {"a": 6.535}, "sites": [["Zr", "4a", 0, 0, 0], ["Ta", "4b", 0.5, 0.5, 0.5], ["Nb", "4c", 0.25, 0.25, 0.25], ["Ir", "4d", 0.75, 0.75, 0.75]], "relaxed_in": "r²SCAN", "starting_structure": "a calculated one from the Alexandria database"}, "values": {"filled_shells": {"Zr 4d": {"electrons_per_atom": 3.1, "centre_eV": -2.3, "lower_mark_eV": -4.7, "upper_mark_eV": -0.5}, "Ta 5d": {"electrons_per_atom": 3.9, "centre_eV": -2.21, "lower_mark_eV": -4.4, "upper_mark_eV": -0.5}, "Nb 4d": {"electrons_per_atom": 4.5, "centre_eV": -1.55, "lower_mark_eV": -4.4, "upper_mark_eV": -0.3}, "Ir 5d": {"electrons_per_atom": 7.8, "centre_eV": -3.43, "lower_mark_eV": -4.4, "upper_mark_eV": -1.5}}, "states_at_the_fermi_level_per_eV_per_atom": 0.78, "mean_states_per_eV_per_atom_in_ranges_from_the_fermi_level": {"−1.5 to 0 eV": 1.23, "−0.3 to 0 eV": 1.02, "0 to 0.3 eV": 0.59, "0 to 1.5 eV": 0.58}, "shares_at_the_fermi_level_percent": {"Nb 4d": 43, "Ir 5d": 18, "Ta 5d": 16, "Zr 4d": 12, "the rest": 12}, "states_at_the_fermi_level_per_eV_per_atom_of_its_element": {"Zr 4d": 0.37, "Ta 5d": 0.49, "Nb 4d": 1.34, "Ir 5d": 0.56}}, "ground_state": {"method": "r²SCAN", "program": "our DFT code", "energy_above_hull_meV_per_atom": 104, "magnetic_order": "none"}, "notes_on_the_results": {"notes": ["Within 1.5 eV of the Fermi level the density of states, per eV and atom and averaged over about 0.1 eV, is highest (1.72) at −1.15 eV. It stays above half of that from −1.43 to −0.03 eV. Within 1.5 eV of the Fermi level it is lowest (0.16) at +0.55 eV."]}, "run_times": {"this_property": ["Our DFT code, r²SCAN single point with density of states (4 atoms, 10×10×10 k-mesh, 17×17×17 k-mesh for the density of states): 27 s on 4 vCPUs (Intel Xeon)."]}}